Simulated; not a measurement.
{"formula": "Rb2Li14Pb3O14", "space_group": "Immm", "property": "point defect", "of": {"defect": "interstitial H"}, "method": {"name": "HSE06 supercell at one k-point, with the atoms held where r²SCAN left them after a search in PBEsol, and corrected for its size", "program": "VASP 6.6.1, with our DFT code for the band gap and the permittivities, and pydefect 0.10.1 for the correction"}, "notes": ["Charges from +1 to −1 were calculated, in a supercell of 132 atoms whose images lie 10.8 Å apart. There, at one mean-value k-point, away from Γ, VASP relaxed eleven defect structures with PBEsol, and then, with r²SCAN, the best at each charge that the defect held. A relaxation stops, often at its first step in the second functional, once it is predicted to gain under 4 meV more in the first or 8 meV in the second, and that gain is counted. One that runs out of steps may have up to 50 meV left. The size correction (after Kumagai and Oba) uses a static permittivity of 8.5 to 14.4 by axis.", "Only its likeliest places were calculated, so a lower one may have been missed. Only the nearest neighbours are listed, so longer bonds may be left out.", "In such a compound of Pb, HSE06's gap may be too wide as well as too narrow, and the levels' depths err with it.", "The remaining notes are on the crystal's structure and ground state.", "The gap in r²SCAN is typically 20 to 30% too narrow, by our tests."], "caution": "Some of these results are doubtful; see the notes after them.", "structure": {"cell": {"a": 7.27, "b": 7.958, "c": 12.837}, "sites": [["Rb", "4e", 0.2671, 0, 0], ["Li", "4g", 0, 0.3421, 0], ["Li", "8l", 0, 0.3547, 0.2688], ["Li", "16o", 0.2273, 0.344, 0.1345], ["Pb", "2c", 0.5, 0.5, 0], ["Pb", "4i", 0, 0, 0.228], ["O", "4f", 0.2048, 0.5, 0], ["O", "8l", 0, 0.187, 0.3728], ["O", "8l", 0, 0.2184, 0.1289], ["O", "8m", 0.2915, 0, 0.2497]], "relaxed_in": "r²SCAN", "starting_structure": "a calculated one from the Materials Project"}, "values": {"host_band_gap_eV": 3.42, "stable_charges": null, "transition_levels": [{"charges": "+1/0", "above_valence_band_eV": null, "below_conduction_band_eV": null}, {"charges": "0/-1", "above_valence_band_eV": null, "below_conduction_band_eV": null}]}, "ground_state": {"method": "r²SCAN", "program": "our DFT code", "energy_above_hull_meV_per_atom": 0, "magnetic_order": "none"}, "notes_on_the_results": {"notes": ["VASP then ran HSE06 on three of the defect's structures and on the perfect cell, with the atoms held. Those are the states that were stable in r²SCAN or might become so, and the hybrid hasn't tested any other charge. The valence-band top is the perfect cell's highest level, moved by r²SCAN's step from its k-point to the true top, and the gap of 3.4 eV is HSE06's by our DFT code. These values leave out spin–orbit coupling, which widens the ground state's gap by 0.02 eV.", "As the Fermi level rises through the gap, the defect's charge seems to go from +1 to 0, then −1. (+1/0) isn't settled: at a charge of 0, the study in r²SCAN, with self-interaction taken out, traps its electron, and the hybrid binds it less than that study does, and by under 0.6 eV if at all, on a structure from that study. Whatever that state's energy, the charges +1 and −1 cross 2.99 eV above the valence-band top and 0.44 eV below the conduction-band bottom, so the donor level is at least that deep. (0/−1) isn't settled: at a charge of 0, the study in r²SCAN, with self-interaction taken out, traps its electron, and the hybrid binds it less than that study does, and by under 0.6 eV if at all, on a structure from that study. The charge of −1 may not be stable at all, since the state at a charge of 0 may lie lower.", "Counting from the valence-band top, the study from r²SCAN's energies, in the same gap, has (+1/0) at 2.24 eV. That study's energy at a charge of 0 isn't plain r²SCAN's, whose self-interaction tends to spread a carrier. The trapped electron's energy is taken from its orbital, as calculated in the same structure without that carrier. Not all of that study's levels are settled.", "At a charge of +1, it has 1 O at 0.98 Å. At a charge of −1, it has 1 O at 0.98 Å.", "With self-interaction taken out, the study in r²SCAN traps an electron 1.19 eV from the conduction-band bottom, at a charge of 0. Methods can differ by half an eV or more on such a carrier, even on one structure.", "These further numbers aren't settled. A state at a charge of 0 isn't counted, since a carrier is bound less than in r²SCAN with its self-interaction taken out. If it is counted, then by HSE06's own states, at +1, 0 and −1, (+1/0) lies 0.46 eV below the conduction-band bottom, and (0/−1) lies 0.41 eV below the conduction-band bottom.", "No starting structure put a second electron into the first one's distortion, so a state with two may lie lower than any here, which would deepen its level or add one."], "on_the_method": {"known_error": "This sort of defect wasn't checked systematically, but donors' levels deeper than 0.1 eV were 0.3 eV from measured ones on average, and anion vacancies' 0.5 eV."}}, "run_times": {"this_property": ["Our DFT code, r²SCAN single point (33 atoms, 32 k-points): 19 s on 4 vCPUs (AMD EPYC).", "Our DFT code, HSE06 single point with band energies (33 atoms, 32 k-points, bands at 2 k-points): 2.3 min on 16 vCPUs (AMD EPYC).", "Our DFT code, r²SCAN single point with band energies (33 atoms, 4×4×4 k-mesh, bands at 4 k-points): 7 s on 16 vCPUs (AMD EPYC).", "Our DFT code, r²SCAN DFPT Γ-point phonons, permittivity and Born charges with their ground state (33 atoms, 48 k-points, further k-points of its own for the field's response): 89 s on 16 vCPUs (AMD EPYC).", "pydefect, finite-size charge corrections, 17 runs: 2 to 4 s each on 4 vCPUs (AMD EPYC), summing to 48 s.", "Its runs, timed or not, include those on the perfect crystal, and the semilocal search for the defect's structures."]}}